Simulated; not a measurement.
{"material": "amorphous SiO₂/largely crystalline HfO₂ with an oxide layer of 75% B and 25% Ga", "family": "dipole layers between amorphous silica and largely crystalline hafnia", "design": {"dopant": "B", "codopant": "Ga", "share": 25}, "added_cations_1e14_per_cm2": {"B": 5.44, "Ga": 1.81}, "method": "Learned potentials made this structure. NEP89 quenched the two films, and PET-MAD relaxed them, and then, with every mass set to 25 u, melted the middle of the stack at 5000 K, held it at 3200 K for 4.5 ps, cooled it to 1400 K in 9 ps and then to 100 K, and relaxed it. r²SCAN at 500 eV (PAW, Γ point, dipole correction) then relaxed it for up to 12 steps, towards 0.12 eV/Å. Atoms tagged 0 stayed where the potentials put them, and those tagged 2 moved as one body. The undoped stacks' and crystalline oxides' values were calculated beforehand in the DFT code, with the same PAW files. A threshold shift is the vacuum step of a blank, which is the same stack with a layer of HfO₂, less this stack's.", "check_against_measurements": "This method missed its check: for six elements, differences between mean shifts were 0.32 V off, where 0.25 was allowed and predicting no change gives 0.44. That supports a large change's direction, and not its size. The other quantities are unchecked. No measured shift was compared for B. No measured shift was compared for Ga.", "limits": "There is no silicon channel, gate metal or fixed charge, and the layer was put at the interface by hand. The potentials have no explicit long-range electrostatics. PET-MAD's energies favour large dipoles more than r²SCAN's do, so it probably exaggerates differences between layers. The slab's free faces can set its gap. The melt's height is fixed by an assumed volume for each oxide, which the added thickness mostly repeats.", "note": "This is one small glass. Its step scatters from glass to glass by 0.6 to 1.2 V, depending on the layer, so only the mean of many is a prediction. A state's shares are as the DFT code divides it among the atoms, and another division would give other shares.", "zero_of_the_shifts": "The blank only adds HfO₂ to HfO₂, which should shift nothing, yet its vacuum step lies 0.26 ± 0.05 V from that of the stack with no layer, for an unknown cause. So the zero of these shifts is unsure by about that much, and those from the blank were mostly more negative than the measured ones.", "threshold_shift_of_all_cells_V": {"mean": 0.026, "standard_error": 0.08, "cells": 128, "mean_from_the_stack_with_no_layer": 0.29}, "r2SCAN": {"vacuum_step_hafnia_less_silica_eV": -1.818, "slab_gap_eV": 3.991, "highest_filled_state_shares": {"O": 0.94, "Si": 0.0, "Hf": 0.03, "B": 0.03, "Ga": 0.0}, "lowest_empty_state_shares": {"O": 0.4, "Si": 0.0, "Hf": 0.6, "B": 0.0, "Ga": 0.0}, "threshold_shift_V": 0.298, "largest_force_left_eV_per_angstrom": 0.117, "dopants": {"B": {"effective_coordination_number": 2.99, "oxygen_bond_angstrom": 1.374, "share_of_its_oxygens_on_Si": 0.07, "share_of_its_oxygens_on_Hf": 0.67}, "Ga": {"effective_coordination_number": 3.57, "oxygen_bond_angstrom": 1.839, "share_of_its_oxygens_on_Si": 0.5, "share_of_its_oxygens_on_Hf": 0.38}}, "Si_O_Si_bridges": 46, "oxygens_on_one_Si": 4, "O_O_bonds": 0}, "structure_from_the_learned_potentials": {"cell_angstrom": [10.5, 10.5, 29.0], "elements": "O Si O Si O O O Si O O Si Si O O Si Si O Si O Si O O O O O O Si O O Si Si O Si O O O O O O O O O Si O Si Si Si Si O O O O O O O O Si Si O O O O Si Si O O Si O O O O Si O O Hf O Hf O O O O O O O Hf Hf O Hf O O O O O O O O O O O Hf O Hf O O O Hf Hf O Hf O Hf O O O O Hf O O O O O Hf Hf Hf O Hf O Hf O O O O O Hf Hf O Hf Hf Hf O Hf O Hf O O B O B B O O O O B O O B Ga O O B O Ga O", "tags": "10011010111001110001011000111001110010000001100101111000100010110011111012112111111111122212211122222221211122212221212122211111222121122221112211111111111111111111", "positions_angstrom": [[6.289, 1.591, 12.16], [8.084, 5.656, 6.765], [2.458, 1.23, 7.961], [2.298, 1.456, 11.657], [4.247, 6.041, 10.034], [4.621, 7.228, 5.67], [2.009, 3.5, 9.964], [8.967, 0.831, 7.349], [4.826, 6.762, 12.465], [5.858, 8.112, 10.559], [4.413, 5.473, 11.526], [7.81, 8.662, 6.966], [7.625, 8.585, 8.6], [8.376, 6.011, 10.976], [1.773, 6.206, 12.219], [6.616, 9.205, 9.669], [8.011, 5.58, 8.393], [2.859, 3.557, 5.932], [8.404, 7.239, 6.438], [8.493, 6.622, 12.477], [5.014, 1.647, 7.408], [9.632, 7.762, 12.417], [1.087, 2.542, 12.022], [6.356, 9.006, 6.334], [0.539, 3.223, 8.13], [4.599, 8.04, 8.133], [5.32, 2.552, 11.216], [9.818, 4.066, 10.126], [7.213, 7.557, 12.784], [5.016, 5.669, 6.084], [3.93, 6.607, 8.56], [7.379, 10.155, 10.741], [1.24, 7.388, 9.407], [2.996, 5.111, 12.168], [9.648, 1.973, 6.4], [4.716, 5.544, 7.662], [1.62, 0.732, 10.338], [10.43, 6.488, 9.117], [6.643, 5.344, 6.0], [5.637, 10.237, 8.923], [2.336, 6.854, 8.317], [2.965, 3.714, 7.543], [6.07, 1.26, 8.555], [5.37, 4.144, 11.599], [5.82, 7.973, 12.168], [10.417, 3.417, 6.611], [4.815, 8.59, 6.604], [9.675, 9.384, 12.713], [9.85, 0.458, 8.644], [10.107, 10.027, 11.27], [8.264, 10.23, 13.1], [2.74, 0.477, 12.873], [1.809, 7.177, 10.903], [3.967, 4.629, 5.337], [7.546, 1.38, 7.907], [0.984, 8.976, 9.209], [6.945, 0.105, 12.235], [3.644, 0.997, 6.819], [3.87, 9.921, 6.389], [9.304, 4.615, 6.38], [3.785, 2.055, 11.246], [1.226, 3.705, 5.628], [9.169, 5.518, 9.627], [0.718, 3.793, 10.996], [8.76, 9.914, 6.561], [3.258, 1.998, 5.572], [0.339, 10.324, 9.841], [5.618, 9.578, 12.717], [5.934, 2.342, 9.738], [1.209, 3.103, 16.272], [0.111, 9.401, 14.018], [2.073, 2.758, 8.496], [2.871, 4.975, 18.257], [3.209, 9.108, 21.841], [8.49, 3.913, 17.794], [8.351, 7.792, 20.037], [1.456, 7.994, 22.127], [1.443, 7.356, 19.88], [1.255, 10.312, 19.785], [6.664, 7.822, 17.972], [10.097, 8.147, 18.239], [10.417, 4.927, 18.294], [6.366, 10.34, 18.534], [3.183, 7.703, 17.989], [2.976, 1.276, 19.322], [3.379, 6.498, 19.526], [4.917, 2.257, 19.939], [10.207, 0.081, 23.23], [8.456, 4.179, 23.656], [4.955, 4.178, 23.663], [3.454, 10.107, 18.25], [8.458, 1.373, 23.604], [1.459, 9.433, 23.653], [4.921, 7.77, 20.046], [6.172, 9.906, 15.963], [8.161, 5.42, 19.129], [10.206, 9.109, 21.84], [8.455, 9.431, 23.655], [4.956, 6.621, 23.606], [3.208, 5.328, 23.232], [10.204, 1.331, 21.645], [3.209, 0.078, 23.232], [1.454, 6.622, 23.598], [8.61, 2.653, 19.952], [1.453, 1.374, 23.602], [10.31, 1.344, 19.446], [9.972, 6.593, 19.482], [2.128, 1.004, 15.658], [6.707, 0.079, 23.232], [3.209, 3.859, 21.841], [8.455, 2.743, 22.13], [1.166, 1.203, 17.796], [6.703, 3.86, 21.842], [3.208, 1.332, 21.65], [4.957, 9.43, 23.659], [1.369, 4.933, 16.948], [6.701, 6.582, 21.65], [3.521, 2.359, 17.756], [6.704, 9.11, 21.84], [1.424, 2.508, 20.034], [10.206, 6.581, 21.645], [8.455, 7.994, 22.129], [6.705, 5.328, 23.234], [1.622, 8.974, 18.328], [6.672, 5.997, 14.998], [8.166, 9.212, 18.342], [5.279, 4.939, 16.607], [4.965, 8.909, 17.17], [1.459, 4.18, 23.655], [3.208, 6.582, 21.648], [4.96, 1.372, 23.608], [6.691, 3.027, 18.154], [8.458, 6.62, 23.599], [4.772, 3.785, 18.115], [6.585, 6.614, 19.578], [10.208, 3.857, 21.84], [4.957, 7.992, 22.131], [1.458, 2.743, 22.128], [10.208, 5.328, 23.229], [8.414, 4.736, 16.019], [6.858, 1.467, 19.539], [8.653, 0.116, 19.659], [4.956, 2.742, 22.132], [6.705, 1.334, 21.648], [8.928, 10.238, 16.838], [6.384, 0.666, 15.499], [9.171, 1.986, 17.497], [7.897, 5.42, 14.929], [2.367, 10.169, 15.761], [1.831, 7.076, 13.53], [4.982, 7.249, 16.06], [3.569, 9.658, 15.322], [0.872, 6.52, 15.991], [1.51, 1.809, 16.599], [1.475, 9.238, 16.27], [5.093, 5.238, 19.537], [5.624, 6.073, 15.907], [0.934, 7.955, 14.839], [7.499, 1.422, 15.888], [5.497, 1.249, 14.638], [8.544, 1.022, 16.676], [8.628, 5.593, 13.748], [4.195, 0.216, 13.923], [0.576, 5.133, 11.936]]}, "structure_after_r2SCAN": {"cell_angstrom": [10.5, 10.5, 29.0], "elements": "O Si O Si O O O Si O O Si Si O O Si Si O Si O Si O O O O O O Si O O Si Si O Si O O O O O O O O O Si O Si Si Si Si O O O O O O O O Si Si O O O O Si Si O O Si O O O O Si O O Hf O Hf O O O O O O O Hf Hf O Hf O O O O O O O O O O O Hf O Hf O O O Hf Hf O Hf O Hf O O O O Hf O O O O O Hf Hf Hf O Hf O Hf O O O O O Hf Hf O Hf Hf Hf O Hf O Hf O O B O B B O O O O B O O B Ga O O B O Ga O", "tags": "10011010111001110001011000111001110010000001100101111000100010110011111012112111111111122212211122222221211122212221212122211111222121122221112211111111111111111111", "positions_angstrom": [[6.306, 1.626, 12.133], [8.084, 5.656, 6.765], [2.458, 1.23, 7.961], [2.244, 1.488, 11.597], [4.231, 6.032, 10.033], [4.621, 7.228, 5.67], [2.003, 3.524, 9.961], [8.967, 0.831, 7.349], [4.805, 6.79, 12.459], [5.774, 8.135, 10.524], [4.401, 5.489, 11.532], [7.81, 8.662, 6.966], [7.625, 8.585, 8.6], [8.359, 6.068, 10.939], [1.758, 6.219, 12.211], [6.599, 9.195, 9.656], [8.011, 5.58, 8.393], [2.859, 3.557, 5.932], [8.404, 7.239, 6.438], [8.432, 6.714, 12.42], [5.014, 1.647, 7.408], [9.6, 7.825, 12.4], [1.041, 2.562, 11.994], [6.356, 9.006, 6.334], [0.539, 3.223, 8.13], [4.599, 8.04, 8.133], [5.304, 2.576, 11.22], [9.793, 4.082, 10.116], [7.183, 7.698, 12.687], [5.016, 5.669, 6.084], [3.93, 6.607, 8.56], [7.36, 10.132, 10.735], [1.24, 7.39, 9.402], [2.987, 5.132, 12.181], [9.648, 1.973, 6.4], [4.716, 5.544, 7.662], [1.586, 0.798, 10.26], [10.43, 6.488, 9.117], [6.643, 5.344, 6.0], [5.637, 10.237, 8.923], [2.336, 6.854, 8.317], [2.965, 3.714, 7.543], [6.07, 1.26, 8.555], [5.36, 4.163, 11.604], [5.747, 8.031, 12.133], [10.417, 3.417, 6.611], [4.815, 8.59, 6.604], [9.628, 9.462, 12.638], [9.85, 0.458, 8.644], [10.067, 10.084, 11.207], [8.228, 10.286, 13.072], [2.603, 0.401, 12.732], [1.808, 7.194, 10.903], [3.967, 4.629, 5.337], [7.546, 1.38, 7.907], [0.984, 8.976, 9.209], [6.91, 0.131, 12.202], [3.644, 0.997, 6.819], [3.87, 9.921, 6.389], [9.304, 4.615, 6.38], [3.765, 2.077, 11.293], [1.226, 3.705, 5.628], [9.161, 5.538, 9.617], [0.694, 3.815, 10.975], [8.76, 9.914, 6.561], [3.258, 1.998, 5.572], [0.338, 10.338, 9.802], [5.542, 9.642, 12.678], [5.89, 2.34, 9.735], [0.8, 3.228, 16.041], [0.119, 9.524, 13.884], [2.073, 2.758, 8.496], [2.506, 5.179, 18.017], [2.821, 9.331, 21.592], [8.147, 4.086, 17.701], [7.98, 8.032, 19.791], [1.069, 8.217, 21.877], [1.083, 7.581, 19.64], [0.891, 10.529, 19.592], [6.337, 8.02, 17.726], [9.739, 8.36, 18.007], [10.082, 5.096, 18.155], [5.979, 10.514, 18.34], [2.867, 7.92, 17.769], [2.621, 1.512, 19.09], [3.017, 6.696, 19.278], [4.537, 2.471, 19.698], [9.82, 0.304, 22.98], [8.068, 4.402, 23.406], [4.567, 4.401, 23.413], [3.111, 10.33, 18.075], [8.071, 1.596, 23.355], [1.072, 9.656, 23.404], [4.554, 7.985, 19.804], [5.919, 10.121, 15.799], [7.802, 5.645, 18.951], [9.819, 9.332, 21.591], [8.068, 9.654, 23.406], [4.569, 6.844, 23.356], [2.821, 5.551, 22.982], [9.816, 1.554, 21.395], [2.821, 0.301, 22.983], [1.066, 6.846, 23.349], [8.223, 2.874, 19.705], [1.065, 1.597, 23.352], [9.962, 1.529, 19.201], [9.61, 6.811, 19.243], [1.799, 1.16, 15.427], [6.32, 0.302, 22.982], [2.822, 4.082, 21.591], [8.068, 2.966, 21.88], [0.822, 1.334, 17.56], [6.315, 4.083, 21.592], [2.821, 1.555, 21.4], [4.57, 9.653, 23.409], [0.986, 5.04, 16.757], [6.314, 6.805, 21.4], [3.142, 2.598, 17.514], [6.317, 9.333, 21.59], [1.038, 2.738, 19.773], [9.819, 6.804, 21.396], [8.068, 8.217, 21.88], [6.318, 5.551, 22.984], [1.289, 9.191, 18.14], [6.463, 6.227, 14.862], [7.828, 9.42, 18.075], [4.9, 5.164, 16.31], [4.634, 9.125, 16.97], [1.072, 4.404, 23.406], [2.821, 6.805, 21.398], [4.573, 1.596, 23.358], [6.319, 3.206, 17.906], [8.071, 6.843, 23.35], [4.421, 4.015, 17.818], [6.222, 6.847, 19.336], [9.82, 4.08, 21.591], [4.569, 8.215, 21.881], [1.071, 2.966, 21.878], [9.82, 5.552, 22.979], [8.118, 4.902, 15.931], [6.472, 1.657, 19.294], [8.27, 0.335, 19.395], [4.568, 2.965, 21.883], [6.318, 1.557, 21.398], [8.651, 10.458, 16.61], [6.118, 0.881, 15.323], [8.867, 2.191, 17.311], [7.662, 5.59, 14.83], [2.08, 10.342, 15.576], [1.793, 7.076, 13.535], [4.7, 7.49, 15.809], [3.317, 9.836, 15.216], [0.512, 6.673, 15.886], [1.145, 1.946, 16.353], [1.224, 9.394, 16.104], [4.747, 5.458, 19.242], [5.335, 6.307, 15.669], [0.802, 8.036, 14.708], [7.234, 1.644, 15.663], [5.203, 1.442, 14.48], [8.273, 1.242, 16.459], [8.46, 5.694, 13.691], [4.047, 0.26, 13.781], [0.563, 5.151, 11.919]]}, "run_times": ["melt and quench of 2 cells with the learned potential PET-MAD, 64 runs (164 atoms): 2,203 to 5,410 s each on 4 vCPUs (AMD EPYC, Intel Xeon).", "r²SCAN relaxation, 128 runs (164 atoms): 99 to 746 s each on 16 vCPUs (AMD EPYC, Intel Xeon).", "HSE06 single point, 4 runs (164 atoms): 382 to 985 s each on 16 vCPUs (AMD EPYC, Intel Xeon)."]}